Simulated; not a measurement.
{"material": "amorphous Al₄₈Hf₄₂Si₅Zr₅ oxynitride with 33% N", "nominal_atomic_percent": {"Al": 19.12, "Hf": 16.73, "N": 19.86, "O": 40.31, "Si": 1.99, "Zr": 1.99}, "how_its_cells_were_made": "The learned potential PET-MAD-S 1.6 cooled 6 melts of about 99 atoms (starting temperature 4000 to 4500 K) at 89 to 98 K/ps, with its pressure corrected to DFT's, to 45% of their starting temperature, and then to 300 K in a few ps. VASP, in r²SCAN+rVV10 without spin, then relaxed each glass's atoms and volume at 0 K. Springs kept the hot anions from pairing. So fast a quench leaves more disorder than a real glass has, and the composition may really crystallise or unmix.", "cell": "Number 6 of 6. One cell's values scatter about the glass's.", "atoms_in_the_cell": {"Al": 20, "Hf": 17, "N": 20, "O": 42, "Si": 2, "Zr": 2}, "structure": {"method": "A learned potential's quench, last relaxed in r²SCAN+rVV10 by our DFT code.", "cubic_cell_side_angstrom": 10.793, "positions_angstrom": {"Al": [[7.43, 7.6, 0.69], [5.22, 6.96, 1.82], [3.16, 2.66, 10.46], [9.47, 3.33, 6.9], [7.35, 3.7, 8.34], [5.76, 9.71, 7.41], [4.62, 8.57, 4.93], [2.86, 10.25, 10.3], [7.75, 9.58, 4.97], [1.11, 3.55, 8.74], [6.2, 4.25, 5.57], [6.0, 4.4, 10.65], [3.29, 7.91, 7.79], [0.96, 5.6, 6.59], [6.74, 7.26, 4.01], [8.3, 10.39, 2.07], [4.47, 7.46, 10.31], [8.5, 1.86, 4.04], [0.58, 9.29, 8.59], [3.51, 0.28, 5.0]], "Hf": [[6.36, 10.2, 10.26], [3.47, 5.76, 4.84], [7.92, 2.27, 0.79], [1.23, 8.43, 5.4], [2.45, 2.94, 4.24], [5.39, 2.74, 2.99], [8.2, 5.23, 1.95], [8.84, 6.06, 5.7], [3.84, 1.59, 7.65], [4.44, 4.73, 8.18], [8.53, 8.96, 8.06], [0.45, 5.72, 2.7], [6.65, 1.45, 6.36], [0.29, 2.81, 1.48], [2.79, 8.23, 2.72], [9.52, 1.19, 8.9], [9.56, 6.06, 9.23]], "N": [[2.4, 1.39, 5.99], [5.84, 8.48, 0.39], [10.25, 10.41, 7.67], [0.27, 10.16, 4.63], [0.08, 2.34, 7.8], [1.48, 1.2, 2.64], [7.43, 10.22, 6.62], [4.6, 7.14, 3.67], [7.01, 6.85, 2.31], [8.33, 6.14, 0.05], [3.07, 9.38, 4.51], [1.73, 6.94, 3.87], [4.04, 1.22, 3.54], [7.01, 0.56, 1.17], [5.42, 2.87, 7.19], [4.24, 4.0, 3.99], [6.8, 2.51, 4.56], [6.69, 3.79, 1.61], [10.16, 8.13, 9.36], [1.39, 3.94, 2.81]], "O": [[10.04, 10.68, 1.94], [4.87, 0.29, 6.19], [4.66, 8.47, 6.72], [6.62, 8.74, 8.66], [8.54, 6.88, 7.63], [10.09, 4.54, 1.25], [7.06, 2.89, 9.93], [8.3, 10.42, 9.58], [1.17, 9.3, 2.19], [9.78, 1.91, 10.74], [6.19, 9.01, 4.35], [0.45, 7.02, 1.17], [7.76, 4.22, 6.55], [2.53, 6.76, 6.51], [0.75, 5.27, 8.39], [4.47, 3.69, 10.04], [6.97, 5.68, 4.77], [2.01, 4.44, 5.57], [3.7, 2.24, 1.29], [9.08, 4.19, 8.62], [8.18, 0.05, 3.81], [1.85, 8.99, 7.4], [5.39, 0.26, 8.6], [3.52, 7.45, 1.09], [9.46, 5.7, 3.61], [5.25, 5.93, 0.37], [10.74, 7.08, 6.09], [3.1, 1.08, 9.57], [3.38, 10.41, 1.2], [8.58, 8.86, 1.21], [9.17, 2.44, 2.54], [3.63, 8.92, 9.42], [9.58, 2.05, 5.43], [2.82, 3.35, 8.2], [1.45, 3.16, 10.51], [6.28, 5.01, 8.88], [4.88, 5.34, 6.28], [1.14, 9.94, 10.16], [8.31, 7.91, 4.88], [8.12, 2.03, 7.7], [10.26, 4.67, 6.1], [3.87, 6.57, 8.84]], "Si": [[0.52, 10.59, 2.99], [3.13, 0.94, 2.14]], "Zr": [[10.57, 8.73, 0.59], [0.34, 0.86, 6.22]]}}, "density": {"method": "The volume that VASP's r²SCAN+rVV10 gave after the learned potential's quench.", "known_error": "It was 4% from the measured density (root mean square) in 45 oxide glasses and dense films.", "g_per_cm3": 6.29}, "thermal_conductivity": {"method": "Calculated by the harmonic theory of Allen and Feldman, in r²SCAN+rVV10 without spin, by our plane-wave PAW DFT code. That relaxed the cell's atoms again at its volume, to 0.003 eV/Å, and found its force constants by perturbation theory, at 500 eV and Γ. They were interpolated to 4×4×4 wavevectors, with the long-ranged forces of the Born charges. A mode's diffusivity sums its couplings to the others by the heat flux, and we gave that sum's delta function a Gaussian's standard deviation of 1.3 meV, which is four spacings of the lower half of the modes. The modes have Bose–Einstein statistics, and the structure is frozen at every temperature. Anharmonicity, the long free paths of sound waves, any electrons' heat and a film's interfaces are left out.", "known_error": "It usually reads low, and it failed its check on films. For about 55 bulk oxide glasses at room temperature, it gave a median 0.8 of the measured value, and 0.65 to 1.1 for eight in ten. About a quarter of those were measured as diffusivities, which we multiplied by our own heat capacities. For 19 oxide and nitride films the median was 0.8 too, but that range was 0.5 to 1.6, and it predicted the changes between one laboratory's films no better than assuming none. In–Zn and In–Ga–Zn oxides read 0.45 to 0.75, and no oxide of Hf or Zr could be checked. Other temperatures are nearly unchecked, and the cold values can be much lower still, as Si₃N₄'s was at 100 K.", "at_300_k_w_per_m_k": 0.813, "along_x_y_and_z_at_300_k_w_per_m_k": [0.823, 0.811, 0.804], "by_temperature_w_per_m_k": {"100 K": 0.34, "150 K": 0.502, "200 K": 0.634, "250 K": 0.736, "300 K": 0.813, "400 K": 0.912, "500 K": 0.97, "600 K": 1.01}}, "dielectric_response": {"method": "Perturbation theory in r²SCAN+rVV10 by our DFT code, on a shifted 2×2×2 mesh, with the ions' part from the harmonic modes at Γ. One soft mode can dominate that part in a cell.", "known_error": "These weren't themselves checked against measurements. In 356 oxide cells both constants were a median 2% above those of a method in VASP, whose static constant erred by about 25% against measured oxides. That one was 1.6 to 1.8 times too high for five of nine films with much La or Zr, and only 0.4 to 0.6 of the four highest measured constants, those of Nb₂O₅, SrTa₂O₆, LaLuO₃ and a bismuth borate.", "electronic_dielectric_constant": 4.25, "static_dielectric_constant": 14.3, "mean_born_charges_e": {"Al": 2.87, "Hf": 4.58, "N": -2.82, "O": -2.25, "Si": 3.16, "Zr": 4.69}}, "run_times": ["r²SCAN+rVV10 relaxation, perturbation theory with a field and Allen–Feldman sums in our DFT code (103 atoms): 772 s on 16 vCPUs (AMD EPYC)."]}